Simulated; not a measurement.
{"formula": "SrBiO3", "space_group": "C2/c", "property": "band gap", "method": {"name": "HSE06, without phonons or spin–orbit coupling, but for the values that name the coupling", "program": "dft", "known_error": "In our tests on 150 semiconductors to which it gave 1 to 4 eV, HSE06 missed the measured gap by 0.3 eV on average, and was up to about 1 eV too narrow in ionic ones."}, "notes": ["HSE06's band edges were sought on its k-mesh, at points where the ground state's bands lie at or near their edges, and where its own levels pointed to a narrower gap. So a place that symmetry doesn't fix is usually taken from those bands, and is only rough.", "The change that spin–orbit coupling makes to the gap is from HSE06 made self-consistent with it.", "In our tests on 16 gaps under 4 eV, HSE06 with the coupling was 0.2 eV narrower than measured on average, and it can be 1 eV narrower in an ionic crystal.", "Coordinates of k are in the reciprocal axes of the conventional cell."], "structure": {"cell": {"a": 10.582, "b": 6.047, "c": 10.328, "beta": 109.21}, "sites": [["Sr", "8f", 0.1371, 0.2038, 0.6311], ["Bi", "4c", 0.25, 0.25, 0], ["Bi", "4e", 0, 0.276, 0.25], ["O", "8f", 0.0786, 0.2313, 0.0647], ["O", "8f", 0.1523, 0.4587, 0.8309], ["O", "8f", 0.1759, 0.027, 0.3736]], "relaxed_in": "r²SCAN", "starting_structure": "a calculated one from the Alexandria database"}, "values": {"band_gap_eV": 1.38, "gap_type": "indirect", "valence_top_at": "near k = (0.06, 0.52, −0.05)", "conduction_bottom_at": "zone-boundary point k = (1, 0, 0)", "least_direct_gap_eV": 1.44, "least_direct_gap_at": "zone-boundary point k = (1, 0, 0)", "band_gap_with_spin_orbit_eV": 1.3, "least_direct_gap_with_spin_orbit_eV": 1.35}, "ground_state": {"method": "r²SCAN", "program": "dft", "energy_above_hull_meV_per_atom": 14, "band_gap_eV": 0.91, "band_gap_with_spin_orbit_eV": 0.84, "magnetic_order": "none"}, "notes_on_the_results": {"notes": ["The remaining notes are on the crystal's structure and ground state.", "The crystal lies 14 meV per atom above another structure of this formula, a measured one (COD 1008815) in space group P2_1/c."]}, "run_times": {"this_property": ["HSE06 single point with band energies, 2 runs (20 atoms): 25 s (15 k-points, bands at 2 k-points) and 60 s (64 k-points, bands at 4 k-points) on 16 vCPUs (AMD EPYC).", "HSE06+SOC single point with band energies (20 atoms, 15 k-points, bands at 2 k-points): 91 s on 32 vCPUs (AMD EPYC).", "Together these used 71 vCPU-minutes."]}}